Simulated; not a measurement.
{"formula": "BiCuP2Se6", "space_group": "R-3", "property": "Bader charges", "method": {"name": "r²SCAN+rVV10, with Bader's analysis of the density", "program": "our DFT code", "known_error": "In our tests on over 100 crystals, our DFT code's and VASP's mean charges of an element differed by 0.01 e in the median, and by about 0.3 e at most, in perchlorates, where our DFT code's match a calculation with all the electrons."}, "notes": ["Sites are numbered by element in the order of the structure's list, and are given only where an element's atoms differ by 0.05 e or more.", "A Bader charge is not an oxidation state: in a salt it's usually smaller, and in an alloy it also counts how the atoms share the space.", "Our own script averages the atoms' charges, and gives any maximum of the density on a bond between two like atoms of a non-metal or metalloid to those atoms.", "The values leave out spin–orbit coupling.", "The remaining notes are on the crystal's structure and ground state.", "r²SCAN+rVV10 puts Cu's and Ag's filled d levels too high, so such a compound's gap is typically 0.6 to 1.1 eV too narrow, and can close.", "With spin–orbit coupling a gap in r²SCAN+rVV10 is usually too narrow, so it needn't be nearer the real one than the gap without."], "caution": "The crystal's structure or ground state is in some doubt; see the notes after the results.", "structure": {"cell": {"a": 6.566, "c": 80.957}, "sites": [["Bi", "6c", 0, 0, 0.0454], ["Bi", "6c", 0, 0, 0.2047], ["Cu", "6c", 0, 0, 0.3585], ["Cu", "6c", 0, 0, 0.4423], ["P", "6c", 0, 0, 0.1117], ["P", "6c", 0, 0, 0.1397], ["P", "6c", 0, 0, 0.2769], ["P", "6c", 0, 0, 0.3049], ["Se", "18f", 0.0198, 0.3405, 0.7695], ["Se", "18f", 0.0088, 0.3833, 0.1864], ["Se", "18f", 0.0156, 0.3278, 0.6861], ["Se", "18f", 0.0119, 0.6233, 0.0634]], "relaxed_in": "r²SCAN+rVV10", "starting_structure": "a measured one from the Crystallography Open Database"}, "values": {"mean_charges_e": {"Bi": 1.15, "Cu": 0.43, "P": 0.4, "Se": -0.4}, "charges_of_unlike_sites_e": {"P1": 0.38, "P2": 0.43, "P3": 0.42, "P4": 0.37}, "mean_basin_volumes_Å3": {"Bi": 24.2, "Cu": 16.7, "P": 15.2, "Se": 30.1}}, "ground_state": {"method": "r²SCAN+rVV10", "program": "our DFT code", "energy_above_hull_meV_per_atom": 6, "magnetic_order": "none"}, "notes_on_the_results": {"notes": ["The remaining notes are on the crystal's structure and ground state.", "The crystal's relaxation moved far from the starting structure.", "The ground state's band edges weren't searched for again with spin–orbit coupling, so its gap with that may be too wide."]}, "run_times": {"this_property": ["Our DFT code, r²SCAN+rVV10 single point with Bader charges (40 atoms, 49 k-points): 61 s on 16 vCPUs (AMD EPYC)."]}}